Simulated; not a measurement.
{"series": "Ions by the loss of OMe from Ti(OMe)X, in the gas", "what_changes": "the ligand X", "about": "These values are gathered from the members' own records, and the series may have further members that aren't given here. A pair of members is compared in the methods that have both. The methods disagree on it if two put it in opposite orders, each by more than any stated margin, and it's otherwise too close to tell if one is within that margin. Signs are counted likewise. A percentage is null where the mean size is within the margin. Agreement between methods doesn't show that they're right.", "quantities": [{"quantity": "the threshold at 0 K of dissociative attachment, with the electron on what is lost, in eV", "methods_and_checks": ["A threshold is the least energy that an electron has to bring for the parts at rest, with no barrier or resonance calculated, and a negative one means that the step gives out energy. Single points in PySCF, in a triple-zeta basis with diffuse functions (quadruple zeta for CCSD(T)), on ωB97X-D3(BJ) structures, with a shared spin–orbit shift and, unless the value is vertical, zero-point energy. A member may never have been made. Each ion has the lowest form that any start reached. Other isomers weren't searched for, and may lie lower. Thresholds of attachment aren't checked against measurements."], "members": [{"member": "e⁻ + TiCp(OMe) → TiCp + OCH3⁻ (X = Cp)", "note": "The doublet of TiCp lies too close to its quartet to be sure of its spin.", "ωB97M-V": 3.52, "PBE0-D3(BJ)": 3.46, "r²SCAN-D4": 3.53, "B2GP-PLYP-D3(BJ)": 3.59, "CCSD(T)": 3.65}, {"member": "e⁻ + Ti(C5Me5)(OMe) → Ti(C5Me5) + OCH3⁻ (X = C5Me5, pentamethylcyclopentadienyl)", "note": "The doublet of Ti(C5Me5) lies too close to its quartet to be sure of its spin.", "ωB97M-V": 3.52, "PBE0-D3(BJ)": 3.45, "r²SCAN-D4": 3.49, "B2GP-PLYP-D3(BJ)": 3.6}, {"member": "e⁻ + TiCl(OMe) → TiCl + OCH3⁻ (X = Cl)", "ωB97M-V": 3.28, "PBE0-D3(BJ)": 3.25, "r²SCAN-D4": 3.29, "B2GP-PLYP-D3(BJ)": 3.45, "CCSD(T)": 3.57}, {"member": "e⁻ + Ti(OMe)2 → Ti(OMe) + OCH3⁻ (X = OMe, methoxo)", "note": "The methods disagree on the spin of Ti(OMe): the doublet is lower in ωB97M-V, by up to 0.06 eV. The relaxed Ti(OMe) is taken as the quartet in every method.", "ωB97M-V": 3.41, "PBE0-D3(BJ)": 3.39, "r²SCAN-D4": 3.45, "B2GP-PLYP-D3(BJ)": 3.63, "CCSD(T)": 3.73}], "agreement": {"margin": 0.05, "all methods": {"on_each_member's_sign": {"agree": 4, "disagree": 0}, "on_each_pair's_order": {"agree": 3, "disagree": 1, "too_close_to_tell": 2}}, "PBE0-D3(BJ) against ωB97M-V": {"on_each_member's_sign": {"agree": 4, "disagree": 0}, "on_each_pair's_order": {"agree": 5, "disagree": 0, "too_close_to_tell": 1}, "mean_difference": -0.045, "mean_absolute_difference_as_percent_of_the_mean_size": 1.3, "mean_absolute_difference_in_changes_between_members_as_percent_of_their_mean_size": 21.7}, "r²SCAN-D4 against ωB97M-V": {"on_each_member's_sign": {"agree": 4, "disagree": 0}, "on_each_pair's_order": {"agree": 4, "disagree": 0, "too_close_to_tell": 2}, "mean_difference": 0.0075, "mean_absolute_difference_as_percent_of_the_mean_size": 0.7, "mean_absolute_difference_in_changes_between_members_as_percent_of_their_mean_size": 25.3}, "B2GP-PLYP-D3(BJ) against ωB97M-V": {"on_each_member's_sign": {"agree": 4, "disagree": 0}, "on_each_pair's_order": {"agree": 3, "disagree": 0, "too_close_to_tell": 3}, "mean_difference": 0.135, "mean_absolute_difference_as_percent_of_the_mean_size": 3.9, "mean_absolute_difference_in_changes_between_members_as_percent_of_their_mean_size": 65.1}, "CCSD(T) against ωB97M-V": {"on_each_member's_sign": {"agree": 3, "disagree": 0}, "on_each_pair's_order": {"agree": 2, "disagree": 1}, "mean_difference": 0.247, "mean_absolute_difference_as_percent_of_the_mean_size": 7.2, "mean_absolute_difference_in_changes_between_members_as_percent_of_their_mean_size": 79.2}}}, {"quantity": "the threshold at 0 K of dissociative ionisation, in eV", "methods_and_checks": ["A threshold is the least energy that an electron has to bring for the parts at rest, with no barrier or resonance calculated, and a negative one means that the step gives out energy. Single points in PySCF, in a triple-zeta basis with diffuse functions (quadruple zeta for CCSD(T)), on ωB97X-D3(BJ) structures, with a shared spin–orbit shift and, unless the value is vertical, zero-point energy. A member may never have been made. Each ion has the lowest form that any start reached. Other isomers weren't searched for, and may lie lower. The check that follows covers only the members that are marked as within it. On 16 measured thresholds of dissociative ionisation (of halomethanes, three hydrides and three carbonyls), ωB97M-V is off by a mean of 0.25 eV (2.1%), which passes the limit of 3% that was set beforehand, as do its trends."], "members": [{"member": "e⁻ + TiCp(OMe) → TiCp⁺ + OCH3 + 2 e⁻ (X = Cp)", "note": "ωB97M-V is 0.37 eV from CCSD(T) for this value, so the main value is unsure.", "ωB97M-V": 10.4, "PBE0-D3(BJ)": 10.33, "r²SCAN-D4": 10.45, "B2GP-PLYP-D3(BJ)": 10.61, "CCSD(T)": 10.77}, {"member": "e⁻ + Ti(C5Me5)(OMe) → Ti(C5Me5)⁺ + OCH3 + 2 e⁻ (X = C5Me5, pentamethylcyclopentadienyl)", "ωB97M-V": 10.05, "PBE0-D3(BJ)": 9.93, "r²SCAN-D4": 9.99, "B2GP-PLYP-D3(BJ)": 10.27}, {"member": "e⁻ + TiCl(OMe) → TiCl⁺ + OCH3 + 2 e⁻ (X = Cl)", "note": "ωB97M-V is 0.46 eV from CCSD(T) for this value, so the main value is unsure.", "ωB97M-V": 11.66, "PBE0-D3(BJ)": 11.69, "r²SCAN-D4": 11.86, "B2GP-PLYP-D3(BJ)": 11.91, "CCSD(T)": 12.11}, {"member": "e⁻ + Ti(OMe)2 → Ti(OMe)⁺ + OCH3 + 2 e⁻ (X = OMe, methoxo)", "ωB97M-V": 10.92, "PBE0-D3(BJ)": 10.87, "r²SCAN-D4": 10.87, "B2GP-PLYP-D3(BJ)": 11.1, "CCSD(T)": 11.27}], "agreement": {"margin": 0.05, "all methods": {"on_each_member's_sign": {"agree": 4, "disagree": 0}, "on_each_pair's_order": {"agree": 6, "disagree": 0}}, "PBE0-D3(BJ) against ωB97M-V": {"on_each_member's_sign": {"agree": 4, "disagree": 0}, "on_each_pair's_order": {"agree": 6, "disagree": 0}, "mean_difference": -0.0525, "mean_absolute_difference_as_percent_of_the_mean_size": 0.6, "mean_absolute_difference_in_changes_between_members_as_percent_of_their_mean_size": 8.8}, "r²SCAN-D4 against ωB97M-V": {"on_each_member's_sign": {"agree": 4, "disagree": 0}, "on_each_pair's_order": {"agree": 6, "disagree": 0}, "mean_difference": 0.035, "mean_absolute_difference_as_percent_of_the_mean_size": 0.8, "mean_absolute_difference_in_changes_between_members_as_percent_of_their_mean_size": 16.4}, "B2GP-PLYP-D3(BJ) against ωB97M-V": {"on_each_member's_sign": {"agree": 4, "disagree": 0}, "on_each_pair's_order": {"agree": 6, "disagree": 0}, "mean_difference": 0.215, "mean_absolute_difference_as_percent_of_the_mean_size": 2.0, "mean_absolute_difference_in_changes_between_members_as_percent_of_their_mean_size": 4.1}, "CCSD(T) against ωB97M-V": {"on_each_member's_sign": {"agree": 3, "disagree": 0}, "on_each_pair's_order": {"agree": 3, "disagree": 0}, "mean_difference": 0.39, "mean_absolute_difference_as_percent_of_the_mean_size": 3.5, "mean_absolute_difference_in_changes_between_members_as_percent_of_their_mean_size": 7.9}}}, {"quantity": "the threshold at 0 K of dissociative attachment, with the electron on what remains, in eV", "methods_and_checks": ["A threshold is the least energy that an electron has to bring for the parts at rest, with no barrier or resonance calculated, and a negative one means that the step gives out energy. Single points in PySCF, in a triple-zeta basis with diffuse functions (quadruple zeta for CCSD(T)), on ωB97X-D3(BJ) structures, with a shared spin–orbit shift and, unless the value is vertical, zero-point energy. A member may never have been made. Each ion has the lowest form that any start reached. Other isomers weren't searched for, and may lie lower. Thresholds of attachment aren't checked against measurements."], "members": [{"member": "e⁻ + TiCp(OMe) → TiCp⁻ + OCH3 (X = Cp)", "note": "The methods disagree on the spin of TiCp⁻: the quintet is lower in PBE0-D3(BJ) and r²SCAN-D4, by up to 0.15 eV. The relaxed TiCp⁻ is taken as the triplet in every method. In r²SCAN-D4, TiCp⁻ slid away from the electronic state that it started in.", "ωB97M-V": 4.45, "PBE0-D3(BJ)": 4.5, "r²SCAN-D4": 4.53, "B2GP-PLYP-D3(BJ)": 4.65, "CCSD(T)": 4.6}, {"member": "e⁻ + Ti(C5Me5)(OMe) → Ti(C5Me5)⁻ + OCH3 (X = C5Me5, pentamethylcyclopentadienyl)", "note": "The methods disagree on the spin of Ti(C5Me5)⁻: the quintet is lower in r²SCAN-D4, by up to 0.09 eV. The relaxed Ti(C5Me5)⁻ is taken as the triplet in every method.", "ωB97M-V": 4.42, "PBE0-D3(BJ)": 4.48, "r²SCAN-D4": 4.56, "B2GP-PLYP-D3(BJ)": 4.65}, {"member": "e⁻ + TiCl(OMe) → TiCl⁻ + OCH3 (X = Cl)", "ωB97M-V": 3.58, "PBE0-D3(BJ)": 3.65, "r²SCAN-D4": 3.8, "B2GP-PLYP-D3(BJ)": 3.82, "CCSD(T)": 3.82}, {"member": "e⁻ + Ti(OMe)2 → Ti(OMe)⁻ + OCH3 (X = OMe, methoxo)", "ωB97M-V": 4.1, "PBE0-D3(BJ)": 4.16, "r²SCAN-D4": 4.27, "B2GP-PLYP-D3(BJ)": 4.42, "CCSD(T)": 4.39}], "agreement": {"margin": 0.05, "all methods": {"on_each_member's_sign": {"agree": 4, "disagree": 0}, "on_each_pair's_order": {"agree": 5, "disagree": 0, "too_close_to_tell": 1}}, "PBE0-D3(BJ) against ωB97M-V": {"on_each_member's_sign": {"agree": 4, "disagree": 0}, "on_each_pair's_order": {"agree": 5, "disagree": 0, "too_close_to_tell": 1}, "mean_difference": 0.06, "mean_absolute_difference_as_percent_of_the_mean_size": 1.5, "mean_absolute_difference_in_changes_between_members_as_percent_of_their_mean_size": 2.0}, "r²SCAN-D4 against ωB97M-V": {"on_each_member's_sign": {"agree": 4, "disagree": 0}, "on_each_pair's_order": {"agree": 5, "disagree": 0, "too_close_to_tell": 1}, "mean_difference": 0.152, "mean_absolute_difference_as_percent_of_the_mean_size": 3.7, "mean_absolute_difference_in_changes_between_members_as_percent_of_their_mean_size": 15.4}, "B2GP-PLYP-D3(BJ) against ωB97M-V": {"on_each_member's_sign": {"agree": 4, "disagree": 0}, "on_each_pair's_order": {"agree": 5, "disagree": 0, "too_close_to_tell": 1}, "mean_difference": 0.248, "mean_absolute_difference_as_percent_of_the_mean_size": 6.0, "mean_absolute_difference_in_changes_between_members_as_percent_of_their_mean_size": 12.6}, "CCSD(T) against ωB97M-V": {"on_each_member's_sign": {"agree": 3, "disagree": 0}, "on_each_pair's_order": {"agree": 3, "disagree": 0}, "mean_difference": 0.227, "mean_absolute_difference_as_percent_of_the_mean_size": 5.6, "mean_absolute_difference_in_changes_between_members_as_percent_of_their_mean_size": 16.1}}}]}